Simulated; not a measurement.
{"formula": "Ca2As2O7", "space_group": "C2/m", "property": "point defect", "of": {"defect": "O vacancy", "site": ["O", "2c", 0, 0, 0.5]}, "method": {"name": "r²SCAN supercell at one k-point, searched from several starting structures in PBEsol, corrected for its size, and set against HSE06's band edges", "program": "VASP 6.6.1, with our DFT code for the band edges and the permittivity, and pydefect 0.10.1 for the correction", "known_error": "Seven anion vacancies' levels were 0.6 eV from measured ones on average; formation energies were 0.5 eV off for Schottky and Frenkel pairs, nearly all in halides, and a like calculation of neutral oxygen vacancies was 0.8 eV off."}, "notes": ["Charges from +2 to −4 were calculated, in a supercell of 66 atoms whose images lie 9.8 Å apart. There, at one mean-value k-point, away from Γ, VASP relaxed 20 defect structures with PBEsol, and then, with r²SCAN, the best at each charge that the defect held. A relaxation stops, often at its first step in the second functional, once it is predicted to gain under 4 meV more in the first or 8 meV in the second, and that gain is counted. One that runs out of steps may have up to 50 meV left. The size correction (after Kumagai and Oba) uses a static permittivity taken as 8 to 44 by axis. In our DFT code's perturbation theory with r²SCAN a polar vibration is imaginary, at 59i cm⁻¹, so the crystal has no static permittivity of its own, and that vibration is taken as real and very soft. Of two sites it is on the one that is lowest at a charge of +2, by 2.17 eV in PBEsol. Its other charges were started only there, and on another site its levels may differ.", "The remaining notes are on the crystal's structure and ground state.", "A real form can lie above another if it is made at high pressure or temperature. DFT can also misrank two forms, as r²SCAN puts rutile above anatase, and hcp Co above bcc.", "The gap in r²SCAN is typically 20 to 30% too narrow, by our tests."], "caution": "Some of these results are doubtful; see the notes after them.", "structure": {"cell": {"a": 7.064, "b": 9.321, "c": 4.909, "beta": 101.5}, "sites": [["Ca", "4g", 0, 0.3067, 0], ["As", "4i", 0.226, 0, 0.4092], ["O", "2c", 0, 0, 0.5], ["O", "4i", 0.381, 0, 0.7135], ["O", "8j", 0.2341, 0.1494, 0.2237]], "relaxed_in": "r²SCAN", "starting_structure": "a calculated one from the Materials Project"}, "values": {"stable_charges": null, "transition_levels": null, "formation_energy_with_fermi_level_at_valence_band_top_eV": null, "formation_energy_with_fermi_level_in_mid_gap_eV": null}, "ground_state": {"method": "r²SCAN", "program": "our DFT code", "energy_above_hull_meV_per_atom": 9, "magnetic_order": "none"}, "notes_on_the_results": {"notes": ["By its imaginary polar vibration the perfect crystal would distort at 0 K, and these numbers are for the undistorted form.", "The band edges are HSE06's, by our DFT code, 5.7 eV apart. Aligned by the mean electrostatic potential, HSE06's valence-band top lies 0.82 eV below r²SCAN's, and its conduction-band bottom 0.44 eV above r²SCAN's, whose gap is 4.44 eV with the supercell's settings. Unless it is said below, a deep level stays put while those edges move, so its depth changes by that edge's shift.", "The defect's levels aren't settled, since at a charge of +1 and −4 the whole cell rearranged. Started from the same rearrangement, the perfect supercell falls by 0.11 eV in PBEsol, so at the search's rough settings the crystal itself isn't stable.", "The study goes on without counting those runs of the defect, so none of the numbers below is settled. That leaves no calculated state at a charge of −4, though one there may be stable. It may lie far lower, so any formation energy below may be far too high, and any charge beyond those that were calculated is a guess. As the Fermi level rises through the gap, the defect's charge goes from +2 to 0, then −2, then −3. (+2/0) lies 3.16 eV above the valence-band top and 2.55 eV below the conduction-band bottom. It takes more than one electron at once (negative U), and there the charge +1 lies 1.66 eV higher. (0/−2) lies 3.69 eV above the valence-band top and 2.02 eV below the conduction-band bottom. It takes more than one electron at once, but there the charge −1 lies 0.10 eV higher, so near that a negative U isn't shown. (−2/−3) lies 5.49 eV above the valence-band top and 0.21 eV below the conduction-band bottom.", "At a charge of +2, its 2 nearest As (at first 1.74 Å away) move about 0.8 Å outwards. At a charge of 0, its 2 nearest As (at first 1.74 Å away) move about 0.4 Å inwards. At a charge of −2, its 2 nearest As (at first 1.74 Å away) move by under 0.05 Å on average. At a charge of −3, with one unpaired electron and 75% of the atoms' spin on two As and four O, its 2 nearest As (at first 1.74 Å away) move by under 0.05 Å on average.", "Formation energy, not settled: 0.44 eV with the Fermi level in mid-gap (−5.26 eV at the valence-band top and −3.20 eV at the conduction-band bottom), under the conditions of growth that favour the defect most, with a chemical potential, counted from the element at 0 K, of −1.82 eV for O, in equilibrium with solid Ca₃(AsO₄)₂ from the Materials Project and solid As₂O₃ from the Materials Project. Under the conditions that favour it least, it costs 0.72 eV more. Where the energy is below zero, the defect would form until it had moved the Fermi level.", "At a charge of −2 the defect can capture a hole from the valence-band top, which frees 3.59 eV. Its luminescence isn't settled, since its levels aren't, so these numbers are only for information. The atoms then move, by 6.8 amu^½ Å in mass-weighted distance, and give 1.60 eV to phonons, so the emission peaks at 1.99 eV. Of that relaxation, 0.37 eV is the correction for the cell's size, mostly for the ions' polarisation beyond it. The motion and its forces are only those within the cell. By the forces that set off that motion, the phonons' mean energy is 44 meV, and so the Huang–Rhys factor is 36. That makes the band 0.63 eV wide at half its height in the cold, and 0.75 eV at 300 K. The two states' parabolas cross 0.62 eV up, which is the classical barrier to capture without light. Any error in HSE06's gap passes into these energies. This capture is at the level (−1/−2), 3.59 eV above the valence-band top and 2.12 eV below the conduction-band bottom. That isn't among the levels above, since the state at a charge of −1 misses being stable by 0.10 eV where it comes nearest. In that state, with one unpaired electron and 80% of the atoms' spin on two As and four O, its 2 nearest As (at first 1.74 Å away) move about 0.15 Å inwards.", "At a charge of +1 and −4 at least one starting structure didn't settle, or rearranged the whole cell, and is left out. It didn't settle on every site, so a lower one may have been missed. That near the conduction-band bottom, and at so high a charge, (−2/−3) may not lie in the gap at all, given the error of the correction for the cell's size. At a charge of −3 the defect has more electrons than its kind usually holds. The extra electrons may be trapped on the host's atoms beside it, and no run shows whether they would be lower if trapped far away.", "These further numbers aren't settled. States at a charge of +1 and −4 aren't counted, since the whole cell rearranged. If they are counted, then by r²SCAN's own states, at +2, +1, 0, −1, −2, −3 and −4, (−2/−4) lies 1.46 eV below the conduction-band bottom, and the uncounted state at a charge of +1 misses being stable by 1.20 eV. A rearranged cell's energy may include the 0.11 eV that the perfect supercell gains too.", "The remaining notes are on the crystal's structure and ground state.", "The crystal lies 9 meV per atom above another structure of this formula, one built by analogy with a form of Ca₂V₂O₇, in space group P-1."]}, "run_times": {"this_property": ["Our DFT code, r²SCAN single point (11 atoms, 60 k-points): 5 s on 4 vCPUs (AMD EPYC).", "Our DFT code, HSE06 single point (11 atoms, 36 k-points): 21 s on 16 vCPUs (AMD EPYC).", "Our DFT code, r²SCAN single point with band energies (11 atoms, 135 k-points, bands at 4 k-points): 11 s on 4 vCPUs (AMD EPYC).", "Our DFT code, r²SCAN DFPT Γ-point phonons, permittivity and Born charges with their ground state (11 atoms, 60 k-points, further k-points of its own for the field's response): 19 s on 16 vCPUs (AMD EPYC).", "pydefect, finite-size charge corrections, 26 runs: 2 to 4 s each on 4 vCPUs, summing to 83 s.", "Its runs, timed or not, include those on the perfect crystal, and any on an element, but not those behind its hull of competing phases."]}}